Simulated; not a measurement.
{"formula": "Mg8Zr", "space_group": "I4/mmm", "property": "electric field gradients and quadrupole couplings", "method": {"name": "r²SCAN", "program": "dft", "known_error": "In our tests on 74 crystals, 83 quadrupole couplings of various elements lay typically 10% from the measured ones, and within 25% four times in five, though small ones can be far off."}, "notes": ["The gradients are for atoms at rest. Vzz is the tensor's principal value of largest size. A coupling is the size of eQVzz/h, for the isotope's tabulated quadrupole moment Q (Stone, IAEA, INDC(NDS)-0833, 2021). A site's number counts its element's sites in the structure's order."], "caution": "Some of these results are doubtful; see the notes after them.", "values": {"sites": {"Mg1": {"Vzz_1e21_V_per_m2": 0.43, "asymmetry": 0.18, "Vzz_axis": "at right angles to c", "isotope": "25Mg", "quadrupole_coupling_size_MHz": 2.09, "highest_NQR_line_MHz": 0.622}, "Mg2": {"Vzz_1e21_V_per_m2": 0.67, "asymmetry": 0.29, "Vzz_axis": "along c", "isotope": "25Mg", "quadrupole_coupling_size_MHz": 3.23, "highest_NQR_line_MHz": 0.953}, "Zr": {"Vzz_1e21_V_per_m2": -6.63, "asymmetry": 0.0, "isotope": "91Zr", "quadrupole_coupling_size_MHz": 28.2, "highest_NQR_line_MHz": 8.46}}}, "structure": {"cell": {"a": 10.61, "c": 3.56}, "sites": [["Mg", "8h", 0.3331, 0.3331, 0], ["Mg", "8i", 0.3282, 0, 0], ["Zr", "2a", 0, 0, 0]], "relaxed_in": "r²SCAN", "starting_structure": "a calculated one from the Alexandria database"}, "ground_state": {"method": "r²SCAN", "program": "dft", "energy_above_hull_meV_per_atom": 48, "magnetic_order": "none"}, "notes_on_the_results": {"notes": ["At Zr, a coarser mesh of k-points may change the gradient by up to a quarter, or by 0.04 × 10²¹ V/m² where it is small."]}, "run_times": {"this_property": ["r²SCAN single point with electric field gradients (9 atoms, 2,187 k-points): 11 s on 16 vCPUs (AMD EPYC).", "r²SCAN single point with electric field gradients (9 atoms, 1,029 k-points): 19 s on 4 vCPUs (AMD EPYC).", "Together these used 4.2 vCPU-minutes."]}}